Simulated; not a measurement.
{"formula": "Ca4Si2O7F2", "space_group": "P2_1/c", "property": "point defect", "of": {"defect": "interstitial O"}, "method": {"name": "HSE06 supercell at one k-point, with the atoms held where r²SCAN left them after a search in PBEsol, and corrected for its size", "program": "VASP 6.6.1, with our DFT code for the band gap and the permittivities, and pydefect 0.10.1 for the correction"}, "notes": ["Charges from +2 to −2 were calculated, in a supercell of 120 atoms whose images lie 11.0 Å apart. There, at one mean-value k-point, away from Γ, VASP relaxed 22 defect structures with PBEsol, and then, with r²SCAN, the best at each charge that the defect held. A relaxation stops, often at its first step in the second functional, once it is predicted to gain under 4 meV more in the first or 8 meV in the second, and that gain is counted. One that runs out of steps may have up to 50 meV left. The size correction (after Kumagai and Oba) uses a static permittivity of 7.8 to 9.0 by axis.", "Each charge's spin was chosen at a k-point that splits degenerate levels, and in PBEsol unless another came close there, so a higher one may be the true one. Only its likeliest places were calculated, so a lower one may have been missed. Only the nearest neighbours are listed, so longer bonds may be left out.", "The remaining notes are on the crystal's structure and ground state.", "The gap in r²SCAN is typically 20 to 30% too narrow, by our tests."], "caution": "Some of these results are doubtful; see the notes after them.", "values": {"host_band_gap_eV": 6.45, "stable_charges": [2, 1, 0, -2], "transition_levels": [{"charges": "+2/+1", "above_valence_band_eV": 0.56, "below_conduction_band_eV": 5.89}, {"charges": "+1/0", "above_valence_band_eV": 0.94, "below_conduction_band_eV": 5.51}, {"charges": "0/-2", "above_valence_band_eV": 2.93, "below_conduction_band_eV": 3.52}]}, "structure": {"cell": {"a": 7.524, "b": 10.527, "c": 10.88, "beta": 109.5}, "sites": [["Ca", "4e", 0.0296, 0.0847, 0.3159], ["Ca", "4e", 0.1639, 0.6326, 0.586], ["Ca", "4e", 0.3298, 0.1351, 0.9239], ["Ca", "4e", 0.4703, 0.5964, 0.2007], ["Si", "4e", 0.227, 0.194, 0.6326], ["Si", "4e", 0.3477, 0.6918, 0.8778], ["O", "4e", 0.0887, 0.2358, 0.4904], ["O", "4e", 0.2184, 0.0467, 0.67], ["O", "4e", 0.2291, 0.2187, 0.2559], ["O", "4e", 0.2209, 0.7195, 0.2599], ["O", "4e", 0.3024, 0.5447, 0.8374], ["O", "4e", 0.3612, 0.7324, 0.0242], ["O", "4e", 0.4363, 0.2292, 0.6209], ["F", "4e", 0.0748, -0.0005, 0.8968], ["F", "4e", 0.4274, 0.505, 0.6003]], "relaxed_in": "r²SCAN", "starting_structure": "a measured one from the Crystallography Open Database"}, "ground_state": {"method": "r²SCAN", "program": "our DFT code", "energy_above_hull_meV_per_atom": 0, "magnetic_order": "none"}, "notes_on_the_results": {"notes": ["VASP then ran HSE06 on five of the defect's structures and on the perfect cell, with the atoms held. Those are the states that were stable in r²SCAN or might become so, and the hybrid hasn't tested any other charge. The valence-band top is the perfect cell's highest level, moved by r²SCAN's step from its k-point to the true top, and the gap of 6.5 eV is HSE06's by our DFT code.", "As the Fermi level rises through the gap, the defect's charge goes from +2 to +1, then 0, then −2. (+2/+1) lies 0.56 eV above the valence-band top and 5.89 eV below the conduction-band bottom. (+1/0) lies 0.94 eV above the valence-band top and 5.51 eV below the conduction-band bottom. (0/−2) lies 2.93 eV above the valence-band top and 3.52 eV below the conduction-band bottom. It takes more than one electron at once (negative U), and there the charge −1 lies 0.56 eV higher.", "Counting from the valence-band top, the study from r²SCAN's energies, in the same gap, has (+2/+1) at 0.28 eV; (+1/0) at 1.00 eV; (0/−2) at 2.86 eV.", "At a charge of −2, it has 2 Si at 1.68 to 1.76 Å and 1 Ca at 2.39 Å. At a charge of 0, it has 1 O at 1.50 Å. At a charge of +1, with one unpaired electron and 63% of the atoms' spin on one O, it has 1 O at 1.40 Å. At a charge of +2, it has 2 O at 1.46 Å, and one O atom has moved 1.0 Å towards it.", "At a charge of +1, HSE06 leaves a force of 1.5 eV/Å, net of any in the perfect cell, on an atom, so that state might gain up to some tenths of an eV by relaxing.", "In the study in r²SCAN, the last hole at a charge of +2 and +1 is bound hardly more deeply, if at all, than one that traps itself in the perfect crystal, which gains 1.17 eV with its self-interaction avoided. So it may belong or pass to the host, and those charges may not be stable. HSE06 often makes so wide a gap too narrow, by a few tenths of an eV or, in the widest, by over 2 eV, so levels may lie further from one edge or both than is given, and one just inside the true gap may be missed."], "on_the_method": {"known_error": "This sort of defect wasn't checked systematically, but donors' levels deeper than 0.1 eV were 0.3 eV from measured ones on average, and anion vacancies' 0.5 eV."}}, "run_times": {"this_property": ["Our DFT code, r²SCAN single point (60 atoms, 20 k-points): 13 s on 16 vCPUs (AMD EPYC).", "Our DFT code, HSE06 single point with band energies (60 atoms, 6 k-points, bands at 1 k-point): 3.2 min on 32 vCPUs (AMD EPYC).", "Our DFT code, r²SCAN single point with band energies (60 atoms, 24 k-points, bands at 4 k-points): 23 s on 16 vCPUs (AMD EPYC).", "Our DFT code, r²SCAN DFPT Γ-point phonons, permittivity and Born charges with their ground state (60 atoms, 20 k-points, further k-points of its own for the field's response): 6.3 min on 16 vCPUs (AMD EPYC).", "pydefect, finite-size charge corrections, 22 runs: 2 to 3 s each on 4 vCPUs, summing to 51 s.", "Its runs, timed or not, include those on the perfect crystal, and the semilocal search for the defect's structures."]}}